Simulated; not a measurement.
{"formula": "RuSbAs", "space_group": "P2_1/c", "property": "effective masses", "method": {"name": "r²SCAN without spin–orbit coupling or phonons, as the bare bands' conductivity masses, averaged over each edge's carriers at 300 K", "program": "The DFT code and BoltzTraP2 26.3.1", "known_error": "We have no test on the edges of a gap that may lie between d levels, whose masses depend strongly on the functional."}, "notes": ["A carrier's mass is the harmonic mean over directions.", "The distance to the next band is the least at one k-point, among the states within 0.1 eV of the edge.", "Spin–orbit coupling on its heavy atoms can change the masses markedly.", "Spin–orbit coupling splits a degenerate valence top, and can make the holes' density-of-states mass lighter.", "Coordinates of k are in the reciprocal axes of the conventional cell."], "caution": "Some of these results are doubtful; see the notes after them.", "structure": {"cell": {"a": 6.205, "b": 6.464, "c": 6.505, "beta": 118.49}, "sites": [["Ru", "4e", 0.2368, 0.0066, 0.4916], ["Sb", "4e", 0.335, 0.6342, 0.6668], ["As", "4e", 0.1575, 0.1402, 0.8128]], "relaxed_in": "r²SCAN", "starting_structure": "a calculated one from the Alexandria database"}, "values": {"electron_mass_mₑ": 0.77, "electron_masses_by_direction_mₑ": {"along c": 0.55, "normal to the bc plane": 0.62, "along b": 2.1}, "electron_density_of_states_mass_mₑ": 1.4, "effective_density_of_conduction_states_at_300_K_per_cm3": 4.3e+19, "conduction_bottom_at": "near k = (0.52, 0, −0.27)", "distance_to_the_next_conduction_band_eV": 0.4, "hole_mass_mₑ": 0.68, "hole_masses_by_direction_mₑ": {"at 2° from the normal to the ab plane": 0.48, "along b": 0.62, "at 2° from a": 1.3}, "hole_density_of_states_mass_mₑ": 1.1, "effective_density_of_valence_states_at_300_K_per_cm3": 3e+19, "valence_top_at": "zone-boundary point k = (0, 0.5, 0)", "distance_to_the_next_valence_band_eV": 0.0}, "ground_state": {"method": "r²SCAN", "program": "dft", "energy_above_hull_meV_per_atom": 20, "magnetic_order": "none"}, "notes_on_the_results": {"notes": ["Two bands meet at the valence top, to within 5 meV.", "The gap of these bands, 0.35 eV, is well under HSE06's with spin–orbit coupling, 0.75, but HSE06 can overstate the gaps of such compounds, so either may be the nearer.", "The remaining notes are on the crystal's structure and ground state.", "In r²SCAN, a gap as narrow as this crystal's is often half the real one, or less."]}, "run_times": {"this_property": ["r²SCAN single point with band energies, 6 runs (12 atoms, 5×5×5 k-mesh): from 10 s (bands at 43 k-points) to 23 s (bands at 320 k-points) on 16 vCPUs (AMD EPYC), summing to 96 s.", "r²SCAN single point with band energies (12 atoms, 5×5×5 k-mesh, bands at 1 k-point): 16 s on 4 vCPUs (AMD EPYC).", "BoltzTraP2, band interpolation and Boltzmann transport (12 atoms, 6 bands, 609 irreducible k-points): 31 s on 4 vCPUs (AMD EPYC).", "Together these used 29 vCPU-minutes."]}}